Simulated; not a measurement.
{"title": "The residual resistivity of Cu (fcc) with Ru on sites of Cu, 5.8 for each 100 of all its sites", "composition, at.%": {"Cu": 94.2, "Ru": 5.8}, "the perfect crystal": "Cu (fcc), Fm-3m (225)", "series": ["The residual resistivity of Cu (fcc) with Ru on sites of Cu", "The residual resistivity of Cu (fcc) with defects, about 6 for each 100 of all the crystal's sites", "The residual resistivity of metals with Ru on sites of the host, about 6 for each 100 of all the crystal's sites"], "method": "The Kubo–Greenwood formula, summed by our own script on the levels and velocities of plane-wave PAW DFT in VASP 6.6.1, in r²SCAN, PBEsol and LDA, all on structures that PBEsol relaxed at 400 eV on 2×2×2 k-points. Each method has one self-consistent run on each cell, on 8 other inequivalent k-points, at 400 eV, with a Gaussian smearing of 0.1 eV and the PBE PAW datasets Cu and Ru. The runs have no spin, and no moments were tried. A periodic cell conducts perfectly by itself, so each one's conductivity, as a mean over directions, was summed with an added scattering rate η of 0.1 to 0.5 eV (a Lorentzian's half width), and fitted to 1/(ρ + aη) + cη. The result is the cells' mean ρ, and the extrapolation is our own. The atoms are at rest, so it leaves out phonons, as well as grain boundaries, surfaces, spin–orbit coupling and localisation beyond the cell.", "structures found by": "Three supercells of different shapes each had 208 Cu sites. In each, 12 random Cu atoms were replaced by Ru. Each cell was shaken and relaxed on the learned potential PET-MAD, and PBEsol then relaxed its atoms and its cell. The disorder is frozen in, and wasn't annealed. We didn't calculate whether the crystal would hold so much, or would hold it in this form, so a real film may instead have other defects, clusters or a second phase.", "our tests": "We compared about 680 of our results with about 3 defects for each 100 sites, in PBEsol, with the dilute limit by another method and program, which they needn't match exactly. In hosts with ample carriers, about 530 defects with no spin gave a median of 0.99 times that limit, with four fifths between 0.78 and 1.22 times, and all between 0.3 and 2.5. Another 70 weak scatterers, whose limit is under 5 µΩ·cm, gave 0.8 to 2.3 times, and 34 that were run with spin 0.2 to 1.9. In semimetals and other hosts with few carriers, 46 gave 0.1 to 3.3 times. That leaves out the cases that we call unresolved and ten whose guests lay in another place, and no larger amount was compared. The functionals share these errors, so their spread is no bound on them.", "lab check": "This method narrowly passed its lab check on crystals. r²SCAN (or PBEsol, for three with moments) was off by a factor of 1.32 on average, where our limit for passing is 1.35, against the measured residual resistivities of 21 crystals with 2 to 26% of vacancies or solutes. It gave 0.6 to 1.3 times the measured value, but 3.5 times for one nitride whose perfect crystal is unstable. It put in the right order all ten pairs that differ only in amount, and whose measured values differ by over 20%. None had interstitials or exchanged atoms, and none was of NiAl, TiN, Ru, Mo, Rh or Ir.", "results": {"r²SCAN": {"the residual resistivity, in µΩ·cm": 57.0, "the same from each cell alone, µΩ·cm": [56.6, 61.4, 52.9], "the same from η of 0.2 to 0.6 eV, µΩ·cm": 58.7, "the same for the perfect crystal, which should give zero, µΩ·cm": 0.0, "states at the Fermi level, per eV and atom": 0.36, "the perfect crystal's states there": 0.29}, "PBEsol": {"the residual resistivity, in µΩ·cm": 57.2, "the same from each cell alone, µΩ·cm": [57.4, 60.5, 53.7], "the same from η of 0.2 to 0.6 eV, µΩ·cm": 58.9, "the same for the perfect crystal, which should give zero, µΩ·cm": 0.0, "states at the Fermi level, per eV and atom": 0.38, "the perfect crystal's states there": 0.31}, "LDA": {"the residual resistivity, in µΩ·cm": 57.2, "the same from each cell alone, µΩ·cm": [57.2, 61.1, 53.4], "the same from η of 0.2 to 0.6 eV, µΩ·cm": 58.9, "the same for the perfect crystal, which should give zero, µΩ·cm": 0.0, "states at the Fermi level, per eV and atom": 0.38, "the perfect crystal's states there": 0.31}}, "the methods' range, as % of their mean": 0, "the resistivity over the number of defects for each 100 of all the sites, µΩ·cm": {"r²SCAN": 9.9, "PBEsol": 9.9, "LDA": 9.9}, "each element's rough share of the states at the Fermi level within the atoms' spheres, in r²SCAN, %": {"Cu": 70, "Ru": 30}, "the relaxed cells, in PBEsol": {"density, g/cm³": 9.52, "the perfect crystal's density, g/cm³": 9.37, "swelling over the perfect crystal with as many sites, % by volume (unsure by 0.5 points or more)": 1.7, "the largest principal strain of any cell against the perfect crystal, at equal volumes, % (unsure by up to 2 points)": 0.3, "rms move of the atoms from their sites, Å": 0.03, "shortest and typical distance from an atom of the first element to the nearest of the second, Å": {"Ru–Ru": [2.39, 3.2], "Ru–Cu": [2.52, 2.54], "Cu–Cu": [2.47, 2.51]}}, "the first cell": {"vectors, Å": [[3.576, -8.977, 8.944], [3.593, -7.172, -10.729], [12.51, 5.369, -0.015]], "atoms, Å": [["Cu", 16.1, -3.6, -8.95], ["Cu", 16.11, -5.39, -7.17], ["Cu", 16.1, -7.19, -5.39], ["Cu", 14.32, -10.77, -3.59], ["Cu", 16.12, -8.96, -3.61], ["Cu", 17.89, -7.18, -3.61], ["Cu", 14.33, -12.59, -1.82], ["Cu", 17.91, -8.97, -1.81], ["Cu", 10.77, -5.4, -8.96], ["Cu", 12.53, -3.62, -8.95], ["Cu", 14.33, -1.81, -8.93], ["Cu", 8.96, -8.97, -7.16], ["Cu", 10.75, -7.17, -7.17], ["Cu", 12.54, -5.4, -7.16], ["Cu", 14.3, -3.61, -7.17], ["Cu", 8.93, -10.77, -5.34], ["Cu", 10.71, -8.93, -5.34], ["Cu", 12.53, -7.18, -5.36], ["Cu", 14.32, -5.4, -5.38], ["Cu", 16.09, -3.61, -5.4], ["Cu", 8.93, -12.59, -3.57], ["Cu", 10.72, -10.78, -3.54], ["Cu", 12.52, -8.97, -3.58], ["Cu", 14.32, -7.19, -3.59], ["Cu", 16.1, -5.41, -3.6], ["Cu", 8.93, -14.38, -1.79], ["Cu", 10.73, -12.59, -1.81], ["Cu", 12.54, -10.78, -1.82], ["Cu", 14.32, -8.97, -1.82], ["Cu", 16.13, -7.19, -1.82], ["Cu", 14.32, -10.78, -0.02], ["Cu", 16.13, -8.98, 0.0], ["Cu", 17.89, -7.19, 0.0], ["Cu", 5.36, -7.18, -8.95], ["Cu", 7.15, -5.4, -8.97], ["Cu", 8.99, -3.64, -9.0], ["Cu", 5.38, -8.97, -7.15], ["Cu", 7.15, -7.16, -7.18], ["Cu", 8.96, -5.38, -7.18], ["Cu", 10.76, -3.6, -7.17], ["Cu", 12.52, -1.81, -7.17], ["Cu", 14.31, -0.01, -7.15], ["Cu", 5.39, -10.78, -5.39], ["Cu", 7.17, -8.97, -5.39], ["Cu", 10.77, -5.38, -5.37], ["Cu", 12.54, -3.6, -5.38], ["Cu", 14.3, -1.82, -5.39], ["Cu", 7.17, -10.79, -3.58], ["Cu", 8.92, -8.98, -3.56], ["Cu", 10.75, -7.15, -3.56], ["Cu", 12.54, -5.39, -3.58], ["Cu", 14.32, -3.6, -3.59], ["Cu", 7.15, -12.57, -1.79], ["Cu", 8.92, -10.78, -1.81], ["Cu", 10.73, -8.95, -1.82], ["Cu", 12.53, -7.17, -1.81], ["Cu", 14.32, -5.38, -1.81], ["Cu", 16.09, -3.61, -1.79], ["Cu", 7.14, -14.37, 0.01], ["Cu", 8.89, -12.59, -0.03], ["Cu", 12.53, -8.95, -0.03], ["Cu", 16.13, -5.37, -0.01], ["Cu", 14.33, -8.98, 1.79], ["Cu", 16.13, -7.17, 1.8], ["Cu", 3.58, -7.19, -7.15], ["Cu", 5.34, -5.4, -7.17], ["Cu", 5.38, -7.17, -5.38], ["Cu", 7.12, -5.38, -5.36], ["Cu", 8.97, -3.62, -5.34], ["Cu", 10.76, -1.82, -5.36], ["Cu", 12.51, -0.01, -5.39], ["Cu", 7.15, -7.15, -3.54], ["Cu", 8.95, -5.37, -3.54], ["Cu", 10.75, -3.61, -3.57], ["Cu", 12.52, -1.82, -3.58], ["Cu", 5.38, -10.78, -1.77], ["Cu", 7.17, -8.97, -1.77], ["Cu", 8.95, -7.17, -1.78], ["Cu", 10.75, -5.39, -1.79], ["Cu", 12.53, -3.6, -1.8], ["Cu", 14.31, -1.84, -1.8], ["Cu", 7.16, -10.77, 0.01], ["Cu", 8.94, -8.97, -0.01], ["Cu", 10.74, -7.18, -0.01], ["Cu", 12.52, -5.38, -0.01], ["Cu", 14.31, -3.61, -0.01], ["Cu", 7.15, -12.56, 1.79], ["Cu", 8.88, -10.74, 1.82], ["Cu", 10.71, -8.93, 1.81], ["Cu", 12.52, -7.18, 1.8], ["Cu", 14.31, -5.38, 1.8], ["Cu", 16.1, -3.6, 1.78], ["Cu", 12.53, -8.98, 3.58], ["Cu", 14.31, -7.18, 3.56], ["Cu", 16.1, -5.39, 3.56], ["Cu", 3.6, -5.38, -5.38], ["Cu", 5.35, -3.58, -5.36], ["Cu", 7.13, -1.78, -5.29], ["Cu", 3.59, -7.18, -3.59], ["Cu", 5.35, -5.38, -3.57], ["Cu", 7.14, -3.61, -3.59], ["Cu", 8.97, -1.8, -3.6], ["Cu", 10.74, -0.01, -3.59], ["Cu", 12.49, 1.81, -3.6], ["Cu", 5.37, -7.16, -1.77], ["Cu", 7.14, -5.37, -1.77], ["Cu", 8.96, -3.61, -1.79], ["Cu", 10.73, -1.81, -1.8], ["Cu", 12.49, -0.01, -1.8], ["Cu", 5.39, -8.97, 0.0], ["Cu", 7.15, -7.17, -0.01], ["Cu", 8.95, -5.4, -0.01], ["Cu", 10.74, -3.6, -0.01], ["Cu", 12.51, -1.82, -0.01], ["Cu", 5.38, -10.75, 1.78], ["Cu", 7.15, -8.95, 1.78], ["Cu", 8.93, -7.18, 1.77], ["Cu", 10.74, -5.4, 1.77], ["Cu", 12.52, -3.61, 1.78], ["Cu", 14.3, -1.83, 1.79], ["Cu", 7.13, -10.75, 3.58], ["Cu", 8.92, -8.95, 3.59], ["Cu", 10.74, -7.19, 3.58], ["Cu", 12.51, -5.4, 3.57], ["Cu", 14.3, -3.6, 3.57], ["Cu", 12.54, -7.19, 5.35], ["Cu", 14.3, -5.39, 5.34], ["Cu", 16.09, -3.61, 5.34], ["Cu", 5.38, -12.54, 3.57], ["Cu", 3.58, -3.57, -3.58], ["Cu", 5.34, -1.78, -3.58], ["Cu", 7.16, 0.02, -3.59], ["Cu", 3.6, -5.38, -1.79], ["Cu", 5.35, -3.6, -1.78], ["Cu", 8.97, 0.0, -1.8], ["Cu", 10.74, 1.79, -1.81], ["Cu", 12.51, 3.58, -1.8], ["Cu", 3.6, -7.2, 0.01], ["Cu", 5.36, -5.38, 0.01], ["Cu", 7.16, -3.6, 0.02], ["Cu", 8.97, -1.8, 0.0], ["Cu", 10.74, -0.01, -0.01], ["Cu", 12.51, 1.79, 0.0], ["Cu", 5.36, -7.18, 1.79], ["Cu", 7.15, -5.39, 1.78], ["Cu", 8.97, -3.6, 1.76], ["Cu", 10.75, -1.8, 1.77], ["Cu", 12.51, -0.02, 1.79], ["Cu", 5.36, -8.97, 3.57], ["Cu", 7.14, -7.18, 3.58], ["Cu", 8.96, -5.45, 3.55], ["Cu", 10.75, -3.61, 3.55], ["Cu", 12.52, -1.81, 3.57], ["Cu", 14.3, -0.02, 3.55], ["Cu", 5.36, -10.76, 5.37], ["Cu", 7.14, -8.97, 5.37], ["Cu", 8.93, -7.19, 5.38], ["Cu", 10.73, -5.4, 5.36], ["Cu", 12.51, -3.6, 5.35], ["Cu", 14.3, -1.81, 5.34], ["Cu", 10.74, -7.2, 7.14], ["Cu", 12.52, -5.41, 7.12], ["Cu", 14.32, -3.61, 7.1], ["Cu", 1.79, -3.55, -1.79], ["Cu", 3.57, -1.78, -1.78], ["Cu", 5.35, 0.0, -1.79], ["Cu", 3.58, -3.56, 0.01], ["Cu", 5.36, -1.79, 0.02], ["Cu", 7.17, 0.0, 0.0], ["Cu", 8.96, 1.79, -0.02], ["Cu", 10.74, 3.56, -0.01], ["Cu", 3.59, -5.39, 1.81], ["Cu", 5.35, -3.58, 1.78], ["Cu", 7.17, -1.8, 1.77], ["Cu", 8.96, 0.01, 1.76], ["Cu", 10.73, 1.78, 1.77], ["Cu", 3.58, -7.19, 3.58], ["Cu", 5.36, -5.39, 3.58], ["Cu", 8.97, -1.75, 3.53], ["Cu", 10.73, 0.0, 3.56], ["Cu", 5.34, -7.21, 5.37], ["Cu", 7.11, -5.45, 5.4], ["Cu", 10.72, -1.8, 5.35], ["Cu", 5.35, -8.99, 7.16], ["Cu", 7.13, -7.21, 7.17], ["Cu", 8.93, -5.41, 7.15], ["Cu", 1.78, -1.79, 0.01], ["Cu", 3.56, -0.02, 0.0], ["Cu", 5.36, 1.76, -0.02], ["Cu", 1.79, -3.58, 1.81], ["Cu", 3.57, -1.79, 1.8], ["Cu", 5.37, 0.0, 1.78], ["Cu", 3.58, -3.59, 3.57], ["Cu", 3.58, -5.4, 5.35], ["Cu", 3.56, -7.19, 7.15], ["Cu", 16.07, -3.62, 8.92], ["Ru", 16.14, -10.77, -1.81], ["Ru", 8.93, -7.13, -5.35], ["Ru", 10.73, -10.78, 0.01], ["Ru", 14.34, -7.18, 0.0], ["Ru", 12.49, -10.79, 1.78], ["Ru", 7.15, -3.57, -7.17], ["Ru", 5.39, -8.98, -3.58], ["Ru", 14.3, 0.0, -3.6], ["Ru", 14.32, -0.02, 0.0], ["Ru", 7.15, -1.8, -1.8], ["Ru", 7.19, -3.61, 3.6], ["Ru", 8.88, -3.61, 5.32]]}, "run_times": ["relaxations with the learned potential PET-MAD, and not DFT, 4 runs (208 atoms): 22 to 42 s each on 4 vCPUs (AMD EPYC, Intel Xeon).", "PBEsol relaxation, in VASP, 5 runs (208 atoms): 903 to 7,661 s each on 32 vCPUs (AMD EPYC, Intel Xeon).", "r²SCAN single point with optical matrix elements, in VASP, 6 runs (208 atoms): 2,275 to 6,609 s each on 32 vCPUs (AMD EPYC, Intel Xeon).", "PBEsol single point with optical matrix elements, in VASP, 6 runs (208 atoms): 2,152 to 4,966 s each on 32 vCPUs (AMD EPYC, Intel Xeon).", "LDA single point with optical matrix elements, in VASP, 6 runs (208 atoms): 2,284 to 4,943 s each on 32 vCPUs (AMD EPYC, Intel Xeon)."]}